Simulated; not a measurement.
{"formula": "Fe5Ga", "space_group": "Cmmm", "property": "vacancy", "of": {"defect": "Ga vacancy", "ends_as": "Fe on Ga's site beside a vacancy of Fe", "charge": 0}, "method": {"name": "r²SCAN supercell, relaxed in a fixed cell", "program": "dft", "known_error": "In 25 pure metals the vacancy's energy was 0.3 eV from the measured one on average and up to 1.1 eV off; no alloy or metallic compound was checked, and of magnetic compounds only two oxides, whose O vacancies were 0.3 and 0.9 eV too high."}, "notes": ["It is in a ferromagnetic supercell of 72 atoms that repeats every 10.4 Å.", "In the compound the chemical potential of Ga is at most its element's, and wherever it is lower, the vacancy costs less by as much.", "The remaining notes are on the crystal's structure and ground state.", "r²SCAN puts the magnetic metals Cr, Fe and Co too low in energy beside many of their compounds, so one that has been made can seem unstable, most of all where that element is among its competing phases.", "r²SCAN can give a metal moments that are too large, or that the real one lacks, and can choose the wrong order."], "values": {"formation_energy_with_its_atom_put_in_its_element_eV": 1.52, "the_same_with_no_atom_moved_eV": 2.69, "element_as": "α-Ga (space group Cmce)", "change_of_net_moment_muB": -0.1}, "structure": {"cell": {"a": 3.978, "b": 11.902, "c": 3.063}, "sites": [["Fe", "2a", 0, 0, 0], ["Fe", "4i", 0, 0.329, 0], ["Fe", "4j", 0, 0.1637, 0.5], ["Ga", "2c", 0.5, 0, 0.5]], "relaxed_in": "r²SCAN", "starting_structure": "a calculated one from the Alexandria database"}, "ground_state": {"method": "r²SCAN", "program": "dft", "energy_above_hull_meV_per_atom": 23, "magnetic_order": "ferromagnetic"}, "notes_on_the_results": {"notes": ["Relaxing moves the nearest atoms: 12 Fe by between 2.39 Å inwards and 0.04 Å outwards. One Fe atom moves into the empty site and leaves its own, so the defect is an antisite beside a vacancy of Fe. The distances that shorten by 0.4 Å or more, to under 3.6 Å, are 1 Fe–Fe from 3.06 to 2.47 Å, 1 Fe–Fe from 3.98 to 2.47 Å, 2 Fe–Fe from 4.18 to 2.54 Å, 1 Fe–Fe from 5.02 to 2.55 Å, 2 Fe–Fe from 4.69 to 2.89 Å and 1 Fe–Ga from 5.01 to 3.07 Å.", "One Fe lies 6.1 Å away, about as far as the supercell reaches, yet its bond to one Ga, which is 5.0 Å from the defect, goes from 2.51 to 2.63 Å. So the distortion may be that of the defect and its copies together, and a lone one's may differ. A learned potential (PET-OMat) gave DFT its first guess. It also pushed the atoms around this vacancy to look for other minima, and the lowest that it reached in that way led DFT to the form that counts. Such a search can miss a still lower one. Also relaxed: the same site from its first guess, 0.62 eV higher (its largest move is Fe's 0.19 Å). That comparison is only on the relaxation's coarser k-points.", "The remaining notes are on the crystal's structure and ground state.", "The crystal lies 23 meV per atom above another structure of this formula, one built by analogy with a form of Fe₄GaAl, in space group C2/m."]}, "run_times": {"this_property": ["The learned potential PET-OMat, relaxations of a supercell with a vacancy (71 atoms, 1 defect position): 55 s on 16 vCPUs (AMD EPYC).", "r²SCAN relaxation in a fixed cell, 2 runs (3×3×3 k-mesh, spin-polarised, 4 steps): 2.5 min (71 atoms) and 3.4 min (72 atoms) on 16 vCPUs (AMD EPYC).", "r²SCAN relaxation in a fixed cell (71 atoms, 3×3×3 k-mesh, spin-polarised, 4 steps): 6 s on one H100 GPU.", "r²SCAN single point, 2 runs (6 atoms, spin-polarised): 6 s (324 k-points) and 32 s (2,304 k-points) on 4 vCPUs.", "r²SCAN single point, 2 runs (71 atoms, spin-polarised): 2.2 min (3×3×3 k-mesh) and 10 min (192 k-points) on 16 vCPUs (AMD EPYC).", "Together these used 5.2 vCPU-hours and 6 s of an H100.", "Its runs, timed or not, include those on the perfect crystal, but not any shared ones behind its element's energy."]}}